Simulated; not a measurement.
{"formula": "CaHf(SO4)3", "space_group": "R3c", "property": "surface energy and band edges", "of": {"face": "(0 2 -2 1)", "terminations": ["O (out of HfSO3), with 3 O at 0.97 Å, CaSO2 (out of CaSO4) at 1.20 Å and O at 1.60 Å beneath it as cut", "2 O (out of CaSO4), with O at 0.72 Å, HfSO2 (out of HfSO3) at 1.12 Å and S at 1.38 Å beneath it as cut"]}, "method": {"name": "r²SCAN on a slab", "program": "dft"}, "notes": ["The cut isn't flat, but goes round some atoms.", "The slab's two sides differ, so its energy and stress are their means, and any pair of numbers is in the order of the terminations.", "The slab is bare and stoichiometric. A learned potential (PET-OMat) chose its cut.", "The values leave out spin–orbit coupling.", "The remaining notes are on the crystal's structure and ground state.", "The gap in r²SCAN is typically 20 to 30% too narrow, by our tests."], "caution": "Some of these results are doubtful; see the notes after them.", "values": {"mean_surface_energy_J_per_m2": null, "ionisation_energy_eV": null, "electron_affinity_eV": null}, "structure": {"cell": {"a": 8.948, "c": 23.542}, "sites": [["Ca", "6a", 0, 0, -0.0015], ["Hf", "6a", 0, 0, 0.2103], ["S", "18b", 0.0702, 0.3718, 0.2763], ["O", "18b", 0.0279, 0.207, 0.5617], ["O", "18b", 0.0786, 0.2126, 0.2616], ["O", "18b", 0.0914, 0.4363, 0.6277], ["O", "18b", 0.194, 0.452, 0.3253]], "relaxed_in": "r²SCAN", "starting_structure": "a calculated one from the Materials Project", "slab": {"atoms": 170, "thickness_A": 19.1, "surface_cell": {"a": 8.95, "b": 16.52, "gamma": 105.7}}}, "ground_state": {"method": "r²SCAN", "program": "dft", "energy_above_hull_meV_per_atom": 0, "magnetic_order": "none"}, "notes_on_the_results": {"notes": ["As cut, the slab has an electric field inside, from a polar cut or from charge that passes between its sides, and it wasn't relaxed. Another termination of this face needn't have one. Such a field tilts a slab's levels, and makes its energy depend on its thickness. So its figures are unreliable, and none is given as a value.", "The cut breaks 3.5 Ca–O (2.29 Å) and 3.5 Hf–O (2.06 to 2.08 Å) bonds per nm², for the two new faces together."], "on_the_method": {"known_error": "None applies, since it gives no value."}}, "run_times": {"this_property": ["The learned potential PET-OMat, first guess at the structure, which DFT may not use (34 atoms): 10 s on 4 vCPUs (Intel Xeon).", "The learned potential PET-OMat, screening and relaxations of candidate slabs, 6 runs: from 4.5 min (at most 128 atoms, 1 face) to 17 min (at most 200 atoms, 5 faces) on 16 vCPUs, summing to 64 min.", "r²SCAN single point, 17 runs: from 33 s (34 atoms, 42 k-points) to 11 min (170 atoms, 28 k-points, cell with vacuum) on 16 vCPUs, summing to 76 min.", "r²SCAN single point, 4 runs (34 atoms): from 27 s to 69 s (both of those: 36 k-points) on 4 vCPUs, summing to 3.3 min.", "r²SCAN relaxation in a fixed cell, 2 runs (4 k-points, cell with vacuum): 70 s (102 atoms, 6 steps) and 3.6 min (170 atoms, 8 steps) on 16 vCPUs (AMD EPYC).", "r²SCAN single point with band energies (170 atoms, 6 k-points, bands at 14 k-points, cell with vacuum): 8.4 min on 16 vCPUs (AMD EPYC).", "r²SCAN single point with band energies (34 atoms, 16 k-points, bands at 1 k-point): 16 s on 4 vCPUs (AMD EPYC).", "HSE06 single point (34 atoms, 16 k-points): 33 s on 16 vCPUs (AMD EPYC).", "Together these used 41 vCPU-hours.", "These runs were for 6 cuts of its faces together."]}}